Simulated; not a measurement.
{"formula": "Ba2CeThO6", "space_group": "P2_1/c", "property": "Bader charges", "method": {"name": "r²SCAN, with Bader's analysis of the density", "program": "our DFT code", "known_error": "In our tests on over 100 crystals, our DFT code's and VASP's mean charges of an element differed by 0.01 e in the median, and by about 0.3 e at most, in perchlorates, where our DFT code's match a calculation with all the electrons."}, "notes": ["A Bader charge is not an oxidation state: in a salt it's usually smaller, and in an alloy it also counts how the atoms share the space.", "Our own script averages the atoms' charges, and gives any maximum of the density on a bond between two like atoms of a non-metal or metalloid to those atoms.", "The values leave out spin–orbit coupling.", "The remaining notes are on the crystal's structure and ground state.", "The gap in r²SCAN is typically 20 to 30% too narrow, by our tests.", "With spin–orbit coupling a gap in r²SCAN is usually too narrow, so it needn't be nearer the real one than the gap without."], "structure": {"cell": {"a": 6.3, "b": 6.319, "c": 10.894, "beta": 125.22}, "sites": [["Ba", "4e", 0.2413, 0.0275, 0.7498], ["Ce", "2a", 0, 0, 0], ["Th", "2d", 0.5, 0, 0.5], ["O", "4e", 0.1664, 0.2183, 0.4533], ["O", "4e", 0.2341, 0.7131, 0.4535], ["O", "4e", 0.3332, 0.0233, 0.2469]], "relaxed_in": "r²SCAN", "starting_structure": "a calculated one from the Alexandria database"}, "values": {"mean_charges_e": {"Ba": 1.57, "Ce": 2.33, "Th": 2.68, "O": -1.36}, "mean_basin_volumes_Å3": {"Ba": 24.4, "Ce": 15.6, "Th": 17.8, "O": 15.8}}, "ground_state": {"method": "r²SCAN", "program": "our DFT code", "energy_above_hull_meV_per_atom": 8, "magnetic_order": "none"}, "run_times": {"this_property": ["Our DFT code, r²SCAN single point with Bader charges (20 atoms, 120 k-points): 12 s on 16 vCPUs (AMD EPYC)."]}}